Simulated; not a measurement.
{"formula": "Li3BS3", "space_group": "Pnma", "property": "point defect", "of": {"defect": "Cr on Li's site", "site": ["Li", "8d", 0.17, 0.5095, 0.6039]}, "method": {"name": "r²SCAN supercell at one k-point, searched from several starting structures in PBEsol, corrected for its size, and set against HSE06's band edges", "program": "VASP 6.6.1, with our DFT code for the band edges and the permittivity, and pydefect 0.10.1 for the correction", "known_error": "Twenty-nine levels of Ti to Cu, nearly all in tetrahedral semiconductors, were 0.2 eV from measured ones on average, but both in gaps of over 3.5 eV were 0.8 too high; formation energies were 0.5 eV off for Schottky and Frenkel pairs, nearly all in halides, and a like calculation of neutral oxygen vacancies was 0.8 eV off."}, "notes": ["The remaining notes are on the crystal's structure and ground state.", "The gap in r²SCAN is typically 20 to 30% too narrow, by our tests."], "caution": "Some of these results are doubtful; see the notes after them.", "structure": {"cell": {"a": 8.117, "b": 10.099, "c": 6.164}, "sites": [["Li", "4c", 0.0045, 0.25, 0.0479], ["Li", "8d", 0.17, 0.5095, 0.6039], ["B", "4c", 0.3809, 0.25, 0.8824], ["S", "4c", 0.2976, 0.25, 0.1584], ["S", "8d", 0.078, 0.5939, 0.2417]], "relaxed_in": "r²SCAN", "starting_structure": "a measured one from the Crystallography Open Database"}, "values": {"host_band_gap_eV": 4.13, "stable_charges": [2, 1, 0, -1], "further_charges_may_be_stable": true, "transition_levels": [{"charges": "+2/+1", "above_valence_band_eV": 0.87, "below_conduction_band_eV": 3.27}, {"charges": "+1/0", "above_valence_band_eV": 2.27, "below_conduction_band_eV": 1.87}, {"charges": "0/-1", "above_valence_band_eV": 3.72, "below_conduction_band_eV": 0.41}], "formation_energy_with_fermi_level_at_valence_band_top_eV": {"+2": -0.83, "+1": 0.04, "0": 2.3, "-1": 6.02}, "formation_energy_with_fermi_level_in_mid_gap_eV": 2.1, "growth_for_these_energies": {"favours_the_defect": "most", "chemical_potentials_from_elements_at_0_K_eV": {"Cr": -1.75, "Li": -1.87}, "in_equilibrium_with": ["solid Li₂S from the Materials Project", "solid Li₄B₉S₉ (structure by analogy)", "solid LiCrS₂ from the Materials Project"]}, "unpaired_electrons": {"+2": 3, "+1": 4, "0": 5, "-1": 4}, "capture_of_a_carrier": {"charge_before": 0, "captures": "hole", "zero_phonon_line_eV": 2.27, "relaxation_energy_eV": 0.66, "mean_phonon_energy_meV": 42, "huang_rhys_factor": 15.8, "classical_barrier_to_nonradiative_capture_eV": 0.97, "emission_peak_if_radiative_eV": 1.6, "emission_width_at_300_K_eV": 0.48}}, "ground_state": {"method": "r²SCAN", "program": "our DFT code", "energy_above_hull_meV_per_atom": 0, "magnetic_order": "none"}, "notes_on_the_results": {"notes": ["Charges from +3 to −1 were calculated, in a supercell of 56 atoms whose images lie 10.2 Å apart. There, at one mean-value k-point, away from Γ, VASP relaxed 34 defect structures with PBEsol, and then, with r²SCAN, the best at each charge that the defect held. A relaxation stops, often at its first step in the second functional, once it is predicted to gain under 4 meV more in the first or 8 meV in the second, and that gain is counted. One that runs out of steps may have up to 50 meV left. The size correction (after Kumagai and Oba) uses a static permittivity of 5.4 to 7.3 by axis. Of two sites it is on the one that is lowest at a charge of +3, by 0.16 eV in PBEsol. Its other charges were started only there, and on another site its levels may differ.", "Aligned by the mean electrostatic potential, HSE06's valence-band top lies 0.46 eV below r²SCAN's, and its conduction-band bottom 0.18 eV above r²SCAN's, whose gap is 3.49 eV with the supercell's settings. Unless it is said below, a deep level stays put while those edges move, so its depth changes by that edge's shift.", "At a charge of +2, with three unpaired electrons and 92% of the atoms' spin on one Cr, it has 6 S at 2.41 to 2.72 Å and 1 B at 2.89 Å, where Li had 4 S at 2.45 to 2.50 Å and 1 B at 2.82 Å, and lies 1.2 Å off the site, and one Li atom has moved 1.5 Å away from the defect's site. At a charge of +1, with four unpaired electrons and 95% of the atoms' spin on one Cr, it has 4 S at 2.40 to 2.45 Å and 1 B at 2.83 Å, where Li had 4 S at 2.45 to 2.50 Å and 1 B at 2.82 Å. At a charge of 0, with five unpaired electrons and 95% of the atoms' spin on one Cr, it has 4 S at 2.45 to 2.61 Å and 1 B at 3.00 Å, where Li had 4 S at 2.45 to 2.50 Å and 1 B at 2.82 Å. At a charge of −1, with four unpaired electrons and 91% of the atoms' spin on one Cr, it has 1 B at 2.25 Å, 4 S at 2.41 to 2.62 Å and 2 Li at 2.96 to 3.03 Å, where Li had 4 S at 2.45 to 2.50 Å, 1 B at 2.82 Å and 1 Li at 3.05 Å (of which 1 B is now 3.72 Å away and 1 S is now 3.96 Å away), and lies 1.4 Å off the site.", "At a charge of 0 the defect can capture a hole from the valence-band top, which frees 2.27 eV. The atoms then move, by 2.8 amu^½ Å in mass-weighted distance, and give 0.66 eV to phonons, so the emission peaks at 1.60 eV. Of that relaxation, 0.24 eV is the correction for the cell's size, mostly for the ions' polarisation beyond it. The motion and its forces are only those within the cell. By the forces that set off that motion, the phonons' mean energy is 42 meV, and so the Huang–Rhys factor is 16. That makes the band 0.39 eV wide at half its height in the cold, and 0.48 eV at 300 K. The two states' parabolas cross 0.97 eV up, which is the classical barrier to capture without light. Any error in HSE06's gap passes into these energies. Stiff modes rule the phonons' mean energy, so the Huang–Rhys factor is a lower bound. This isn't the light of a transition within Cr's own d or f shells, which wasn't calculated. The hole is taken from its band's edge, though by this method it first traps itself in this crystal, by 0.45 eV, which would lower the zero-phonon line by as much. In our tests in GaN, this method's emission peaks were 0.15 to 0.9 eV too low.", "Where Cr has a partly filled d or f shell, its levels are less sure, since r²SCAN misplaces such a shell. At a charge of +3 a state with four unpaired electrons lay lowest in PBEsol, but had some of its charge in a band. So the one that was kept, with two unpaired electrons, may be an excited state, and that charge more stable than it seems.", "With the Fermi level at the valence-band top, the formation energy is 0.40 eV at a charge of +3. By these runs that charge is never stable, and in a larger cell the defect may not keep it.", "With the Fermi level less than 0.42 eV above the valence-band top its energy is below zero, so it would form until it had pushed the Fermi level back.", "By this method, the last electron at a charge of −1 is bound hardly more deeply, if at all, than one that traps itself in the perfect crystal, which gains 0.31 eV with its self-interaction avoided. So it may belong or pass to the host, and that charge may not be stable. Only the nearest neighbours are listed, so longer bonds may be left out. HSE06 often makes so wide a gap too narrow, by a few tenths of an eV or, in the widest, by over 2 eV, so levels may lie further from one edge or both than is given, and one just inside the true gap may be missed. The edges' error also passes into the formation energies of charged states, and of those with a shallow or localised carrier.", "The remaining notes are on the crystal's structure and ground state.", "Only estimates put some other structures of this formula higher, so one may still be lower. They rest partly on a stored DFT result in ABINIT's r²SCAN, shifted by a fit to the scale of our DFT code's r²SCAN, and partly on a structure that a learned potential relaxed, and DFT didn't."]}, "run_times": {"this_property": ["Our DFT code, r²SCAN single point (28 atoms, 24 k-points): 9 s on 4 vCPUs (AMD EPYC).", "Our DFT code, HSE06 single point with band energies (28 atoms, 12 k-points, bands at 4 k-points): 93 s on 16 vCPUs (AMD EPYC).", "Our DFT code, r²SCAN single point with band energies (28 atoms, 54 k-points, bands at 4 k-points): 5 s on 16 vCPUs (AMD EPYC).", "Our DFT code, r²SCAN DFPT Γ-point phonons, permittivity and Born charges with their ground state (28 atoms, 24 k-points, further k-points of its own for the field's response): 48 s on 16 vCPUs (AMD EPYC).", "pydefect, finite-size charge corrections, 35 runs: 2 to 8 s each on 4 vCPUs, summing to 2.1 min.", "Its runs, timed or not, include those on the perfect crystal, and any on an element, but not those behind its hull of competing phases."]}}